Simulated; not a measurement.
{"formula": "AgSeS", "space_group": "R3m", "property": "relaxed structure and formation energy", "method": {"name": "r²SCAN", "program": "dft", "known_error": "On compounds other than oxides and halides in our tests, it missed measured formation enthalpies by 0.06 eV per atom and volumes by 1.6% on average. Its competing phases and elements may have used any of our builds. Put on one zero, their energies agreed within 0.13 meV per atom in nine of ten, but about one magnetic run in fifty ended in another state."}, "notes": ["A learned potential took the relaxation's first steps, and DFT finished it. No distortion of lower symmetry was looked for, except any that an order of spins or orbitals brings, so the crystal may be unstable against one.", "The hull is built from a list of measured and predicted phases of these elements, in the same method. Most of those were relaxed by a learned potential and then loosely by DFT, which in a few left the potential's cell as it was.", "In our tests the cohesive energies of 22 transition metals missed by 0.4 eV per atom on average, and a compound carries its elements' errors in proportion.", "The states at the Fermi level are averaged over about 0.1 eV.", "The formation energy is relative to fcc Ag, trigonal Se and orthorhombic S₈."], "values": {"formation_energy_eV_per_atom": -0.041, "energy_above_hull_meV_per_atom": 44, "cohesive_energy_eV_per_atom": 2.82, "band_gap_eV": 0.0, "states_at_fermi_level_per_eV_per_atom": 0.46, "unenhanced_sommerfeld_coefficient_mJ_per_K2_per_mol_of_atoms": 1.09, "density_g_per_cm3": 5.29, "volume_Å3_per_atom": 22.92, "magnetic_order": "none", "dimensions_of_bonding": 3, "is_polar": true, "nearest_neighbours_Å": {"Se–S": 2.16, "Ag–S": 2.64}, "neighbours": {"Ag": "3 S at 2.64 Å and 3 Se at 2.75 Å [AgS₃Se₃ octahedron, angles 82 to 101°]", "Se": "1 S at 2.16 Å and 3 Ag at 2.75 Å", "S": "1 Se at 2.16 Å and 3 Ag at 2.64 Å"}, "lowest_mixture_of_other_formulas": [{"formula": "AgS2", "space_group": "Pa-3", "share_of_atoms": 0.5, "formation_energy_eV_per_atom": -0.08, "structure_is_by_analogy": true}, {"formula": "AgSe2", "space_group": "Pnnm", "share_of_atoms": 0.5, "formation_energy_eV_per_atom": -0.088, "structure_is_by_analogy": true}], "energy_above_that_mixture_meV_per_atom": 44}, "structure": {"cell": {"a": 4.066, "c": 14.407}, "sites": [["Ag", "3a", 0, 0, 0], ["Se", "3a", 0, 0, 0.4329], ["S", "3a", 0, 0, 0.5831]], "relaxed_in": "r²SCAN", "before_relaxation": {"source": "a calculated one from the Alexandria database", "space_group": "R3m", "cell": {"a": 4.127, "c": 14.356}, "sites": [["Ag", "3a", 0, 0, 0], ["Se", "3a", 0, 0, 0.4314], ["S", "3a", 0, 0, 0.5835]]}}, "notes_on_the_results": {"notes": ["Through its 3 S, Ag shares corners with 6 Ag (Ag–S–Ag 101°). That count leaves out Se.", "Another structure of this formula, one from Alexandria in space group P2/m, lies 29 meV per atom below the crystal. That structure has a formation energy of −0.070 eV per atom and 21.9 Å³ per atom, and is listed with 6 atoms in its primitive cell. On its own mesh of k-points, that structure's gap is zero in r²SCAN.", "No lower state came from starting with parallel or opposed spins."]}, "run_times": {"relaxation_and_ground_state": ["The learned potential PET-MAD, first guess at the structure, which DFT may not use (3 atoms): 10 s on 4 vCPUs (AMD EPYC).", "r²SCAN single point, 9 runs: from 5 s (3 atoms, 784 k-points, light settings) to 32 s (6 atoms, 350 k-points, spin-polarised, light settings) on 4 vCPUs, summing to 2.0 min.", "r²SCAN single point (6 atoms, 392 k-points, spin-polarised, light settings): 5 s on 16 vCPUs (AMD EPYC).", "r²SCAN relaxation (3 atoms, 675 k-points, 5 steps): 15 s on 4 vCPUs (Intel Xeon).", "r²SCAN relaxation (3 atoms, 3,584 k-points, 6 steps): 16 s on 16 vCPUs (Intel Xeon).", "r²SCAN single point with band energies (3 atoms, 675 k-points, bands at 366 k-points): 25 s on 4 vCPUs (Intel Xeon).", "Together these used 17 vCPU-minutes."]}}